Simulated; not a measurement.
{"material": "amorphous GeSiO₄ on GaN", "family": "amorphous insulators on GaN and silicon carbide", "design": {"channel": "GaN", "host": "Ge", "guest": "Si", "share": 0.5, "nitrogen": 0}, "what": "one periodic stack of amorphous GeSiO₄ and GaN(0001), with two interfaces", "formula": "Ga120Ge20H18N120O89Si20", "method": "Quenched from the melt with the learned potential PET-MAD, and partly relaxed in r²SCAN with the channel's inner planes held. The barriers use this stack's line-up, HSE06 edges for the channel, and dielectric-dependent PBE0 edges for the vibrating glass. The channel is two mirrored halves, whose backs are capped with hydrogen and face each other across a gap.", "check_against_measurements": {"summary": "Barriers for holes were compared with 18 photoemission values from three groups, mostly of simple oxides on GaN. A change of insulator within one group's values was 0.63 eV off, against 1.03 eV for predicting no change, but among the metal oxides alone it was hardly better than predicting no change. Barriers for electrons failed the same check (1.6 eV off, no better than no change), and oxynitrides, the interface's own dipole and the other properties are unchecked.", "properties": {"barrier for holes": {"bar": "missed, with an error in a change of 0.63 eV, where 0.5 was allowed and predicting no change gives 1.03", "least_change_taken_as_resolved": "0.65 eV"}}, "failed": {"barrier for electrons": "an error in a change of 1.63 eV, against a bar of 0.50 and 1.60 for predicting no change"}}, "known_limit": "Against 12 measured cases on GaN and SiC, ten of this method's conduction edges were within about 0.8 eV, as often high as low. MgO's was about 3 eV too low, and that of an oxide of Al and Ti 1.5 eV too high. So a change in the barrier for electrons between insulators was no better than predicting none.", "caveats": ["By our own rule, a cell is partly crystallised if its cations' strongest Bragg peak is over half a perfect crystal's. Glassy ones have 0.15 to 0.4 of it, and some lie between.", "The hybrid's gaps of these glasses can miss those of real films by about 2 eV either way. Silica's is 9.9 eV against a measured 8.9 (Afanas'ev and Stesmans, 2000), and MgO's barriers on GaN are 2.3 eV for holes and 0.1 for electrons, against a measured 1.2 and 2.8 (Supardan and colleagues, 2019)."], "against_photoemission": "This very pair wasn't compared. In the check's SiO₂ on GaN, the barrier for holes is within 0.1 eV of the median of 2 series of measurements (whose values span 1.2 eV). This design may miss by another amount.", "quench_ps": 13.8, "partly_crystallised": false, "strongest_bragg_peak_of_the_cations": 0.177, "barriers_ev": {"electrons": 2.088, "holes": 2.974}, "r2scan_gap_at_one_k_point_ev": 2.417, "largest_force_left_ev_angstrom": 0.121, "structure_from_learned_potential": {"lattice_angstrom": [[9.567, 5.524, 0.0], [-9.567, 5.524, 0.0], [0.0, 0.0, 47.584]], "sites_fractional": [["Ga", 0.997, 0.4977, 0.5876], ["Ga", 0.1642, 0.8356, 0.5911], ["Ga", 0.9994, 0.0203, 0.588], ["Ga", 0.1736, 0.3465, 0.5909], ["Ga", 0.3363, 0.679, 0.5888], ["Ga", 0.3458, 0.1821, 0.5938], ["Ga", 0.502, 0.5138, 0.5885], ["Ga", 0.667, 0.8418, 0.5884], ["Ga", 0.5077, 0.0132, 0.589], ["Ga", 0.6753, 0.3487, 0.588], ["Ga", 0.8396, 0.6843, 0.5918], ["Ga", 0.8487, 0.1841, 0.5894], ["N", 0.1649, 0.6693, 0.576], ["N", 0.3338, 0.008, 0.5788], ["N", 0.1788, 0.1799, 0.5781], ["N", 0.3381, 0.5116, 0.5755], ["N", 0.5019, 0.8449, 0.5755], ["N", 0.5048, 0.3447, 0.5765], ["N", 0.671, 0.6743, 0.5763], ["N", 0.8287, 0.0072, 0.5743], ["N", 0.6773, 0.1813, 0.5758], ["N", 0.8398, 0.5181, 0.5758], ["N", 0.0044, 0.8511, 0.5771], ["N", 0.0117, 0.3409, 0.5739], ["Ga", 0.1665, 0.6668, 0.5351], ["Ga", 0.3327, 0.0012, 0.5364], ["Ga", 0.1696, 0.1692, 0.5361], ["Ga", 0.3333, 0.501, 0.5349], ["Ga", 0.5003, 0.8348, 0.5348], ["Ga", 0.4998, 0.3341, 0.5353], ["Ga", 0.6678, 0.6672, 0.5353], ["Ga", 0.8324, 0.0006, 0.5342], ["Ga", 0.6686, 0.1683, 0.535], ["Ga", 0.8344, 0.5029, 0.535], ["Ga", 0.0004, 0.8353, 0.5358], ["Ga", 0.0014, 0.3336, 0.5341], ["N", 0.0, 0.5, 0.5216], ["N", 0.1667, 0.8333, 0.5216], ["N", 0.0, 0.0, 0.5216], ["N", 0.1667, 0.3333, 0.5216], ["N", 0.3333, 0.6667, 0.5216], ["N", 0.3333, 0.1667, 0.5216], ["N", 0.5, 0.5, 0.5216], ["N", 0.6667, 0.8333, 0.5216], ["N", 0.5, 0.0, 0.5216], ["N", 0.6667, 0.3333, 0.5216], ["N", 0.8333, 0.6667, 0.5216], ["N", 0.8333, 0.1667, 0.5216], ["Ga", 0.0, 0.5, 0.4805], ["Ga", 0.1667, 0.8333, 0.4805], ["Ga", 0.0, 0.0, 0.4805], ["Ga", 0.1667, 0.3333, 0.4805], ["Ga", 0.3333, 0.6667, 0.4805], ["Ga", 0.3333, 0.1667, 0.4805], ["Ga", 0.5, 0.5, 0.4805], ["Ga", 0.6667, 0.8333, 0.4805], ["Ga", 0.5, 0.0, 0.4805], ["Ga", 0.6667, 0.3333, 0.4805], ["Ga", 0.8333, 0.6667, 0.4805], ["Ga", 0.8333, 0.1667, 0.4805], ["N", 0.1667, 0.6667, 0.467], ["N", 0.3333, 1.0, 0.467], ["N", 0.1667, 0.1667, 0.467], ["N", 0.3333, 0.5, 0.467], ["N", 0.5, 0.8333, 0.467], ["N", 0.5, 0.3333, 0.467], ["N", 0.6667, 0.6667, 0.467], ["N", 0.8333, 1.0, 0.467], ["N", 0.6667, 0.1667, 0.467], ["N", 0.8333, 0.5, 0.467], ["N", 0.0, 0.8333, 0.467], ["N", 1.0, 0.3333, 0.467], ["Ga", 0.1667, 0.6667, 0.4259], ["Ga", 0.3333, 1.0, 0.4259], ["Ga", 0.1667, 0.1667, 0.4259], ["Ga", 0.3333, 0.5, 0.4259], ["Ga", 0.5, 0.8333, 0.4259], ["Ga", 0.5, 0.3333, 0.4259], ["Ga", 0.6667, 0.6667, 0.4259], ["Ga", 0.8333, 1.0, 0.4259], ["Ga", 0.6667, 0.1667, 0.4259], ["Ga", 0.8333, 0.5, 0.4259], ["Ga", 0.0, 0.8333, 0.4259], ["Ga", 1.0, 0.3333, 0.4259], ["N", 0.0, 0.5, 0.4124], ["N", 0.1667, 0.8333, 0.4124], ["N", 0.0, 0.0, 0.4124], ["N", 0.1667, 0.3333, 0.4124], ["N", 0.3333, 0.6667, 0.4124], ["N", 0.3333, 0.1667, 0.4124], ["N", 0.5, 0.5, 0.4124], ["N", 0.6667, 0.8333, 0.4124], ["N", 0.5, 0.0, 0.4124], ["N", 0.6667, 0.3333, 0.4124], ["N", 0.8333, 0.6667, 0.4124], ["N", 0.8333, 0.1667, 0.4124], ["Ga", 0.0, 0.5, 0.3713], ["Ga", 0.1667, 0.8333, 0.3713], ["Ga", 0.0, 0.0, 0.3713], ["Ga", 0.1667, 0.3333, 0.3713], ["Ga", 0.3333, 0.6667, 0.3713], ["Ga", 0.3333, 0.1667, 0.3713], ["Ga", 0.5, 0.5, 0.3713], ["Ga", 0.6667, 0.8333, 0.3713], ["Ga", 0.5, 0.0, 0.3713], ["Ga", 0.6667, 0.3333, 0.3713], ["Ga", 0.8333, 0.6667, 0.3713], ["Ga", 0.8333, 0.1667, 0.3713], ["N", 0.1667, 0.6667, 0.3579], ["N", 0.3333, 1.0, 0.3579], ["N", 0.1667, 0.1667, 0.3579], ["N", 0.3333, 0.5, 0.3579], ["N", 0.5, 0.8333, 0.3579], ["N", 0.5, 0.3333, 0.3579], ["N", 0.6667, 0.6667, 0.3579], ["N", 0.8333, 1.0, 0.3579], ["N", 0.6667, 0.1667, 0.3579], ["N", 0.8333, 0.5, 0.3579], ["N", 0.0, 0.8333, 0.3579], ["N", 1.0, 0.3333, 0.3579], ["H", 0.3333, 1.0, 0.3364], ["H", 0.1667, 0.1667, 0.3364], ["H", 0.3333, 0.5, 0.3364], ["H", 0.5, 0.8333, 0.3364], ["H", 0.6667, 0.6667, 0.3364], ["H", 0.6667, 0.1667, 0.3364], ["H", 0.8333, 0.5, 0.3364], ["H", 0.0, 0.8333, 0.3364], ["H", 1.0, 0.3333, 0.3364], ["Ga", 0.0057, 0.4901, 0.9962], ["Ga", 0.1701, 0.8279, 0.9985], ["Ga", 0.9932, 0.9826, 0.0002], ["Ga", 0.1533, 0.3164, 0.0027], ["Ga", 0.3454, 0.6615, 0.0], ["Ga", 0.3281, 0.159, 0.0024], ["Ga", 0.4922, 0.5133, 0.9975], ["Ga", 0.6439, 0.8176, 0.998], ["Ga", 0.4899, 0.9834, 0.9983], ["Ga", 0.6625, 0.3298, 0.0054], ["Ga", 0.8304, 0.6586, 0.0017], ["Ga", 0.8176, 0.143, 0.9989], ["N", 0.1697, 0.6569, 0.0109], ["N", 0.33, 0.9951, 0.0144], ["N", 0.1576, 0.154, 0.0143], ["N", 0.3175, 0.4813, 0.0143], ["N", 0.4924, 0.83, 0.0166], ["N", 0.4975, 0.338, 0.0113], ["N", 0.667, 0.6616, 0.0137], ["N", 0.8292, 0.9865, 0.0133], ["N", 0.6575, 0.1595, 0.0116], ["N", 0.837, 0.4916, 0.0118], ["N", 0.9995, 0.8215, 0.0147], ["N", 0.9863, 0.3178, 0.0126], ["Ga", 0.1679, 0.6659, 0.053], ["Ga", 0.3328, 0.9979, 0.0545], ["Ga", 0.1647, 0.1645, 0.055], ["Ga", 0.3319, 0.4984, 0.0548], ["Ga", 0.4997, 0.8333, 0.0555], ["Ga", 0.4985, 0.3351, 0.0543], ["Ga", 0.6667, 0.6672, 0.0542], ["Ga", 0.8329, 0.9976, 0.0538], ["Ga", 0.6652, 0.1633, 0.0543], ["Ga", 0.836, 0.5007, 0.0545], ["Ga", 0.0009, 0.8328, 0.0547], ["Ga", 0.9978, 0.3316, 0.054], ["N", 0.0, 0.5, 0.068], ["N", 0.1667, 0.8333, 0.068], ["N", 0.0, 0.0, 0.068], ["N", 0.1667, 0.3333, 0.068], ["N", 0.3333, 0.6667, 0.068], ["N", 0.3333, 0.1667, 0.068], ["N", 0.5, 0.5, 0.068], ["N", 0.6667, 0.8333, 0.068], ["N", 0.5, 0.0, 0.068], ["N", 0.6667, 0.3333, 0.068], ["N", 0.8333, 0.6667, 0.068], ["N", 0.8333, 0.1667, 0.068], ["Ga", 0.0, 0.5, 0.1092], ["Ga", 0.1667, 0.8333, 0.1092], ["Ga", 0.0, 0.0, 0.1092], ["Ga", 0.1667, 0.3333, 0.1092], ["Ga", 0.3333, 0.6667, 0.1092], ["Ga", 0.3333, 0.1667, 0.1092], ["Ga", 0.5, 0.5, 0.1092], ["Ga", 0.6667, 0.8333, 0.1092], ["Ga", 0.5, 0.0, 0.1092], ["Ga", 0.6667, 0.3333, 0.1092], ["Ga", 0.8333, 0.6667, 0.1092], ["Ga", 0.8333, 0.1667, 0.1092], ["N", 0.1667, 0.6667, 0.1226], ["N", 0.3333, 1.0, 0.1226], ["N", 0.1667, 0.1667, 0.1226], ["N", 0.3333, 0.5, 0.1226], ["N", 0.5, 0.8333, 0.1226], ["N", 0.5, 0.3333, 0.1226], ["N", 0.6667, 0.6667, 0.1226], ["N", 0.8333, 1.0, 0.1226], ["N", 0.6667, 0.1667, 0.1226], ["N", 0.8333, 0.5, 0.1226], ["N", 0.0, 0.8333, 0.1226], ["N", 1.0, 0.3333, 0.1226], ["Ga", 0.1667, 0.6667, 0.1637], ["Ga", 0.3333, 1.0, 0.1637], ["Ga", 0.1667, 0.1667, 0.1637], ["Ga", 0.3333, 0.5, 0.1637], ["Ga", 0.5, 0.8333, 0.1637], ["Ga", 0.5, 0.3333, 0.1637], ["Ga", 0.6667, 0.6667, 0.1637], ["Ga", 0.8333, 1.0, 0.1637], ["Ga", 0.6667, 0.1667, 0.1637], ["Ga", 0.8333, 0.5, 0.1637], ["Ga", 0.0, 0.8333, 0.1637], ["Ga", 1.0, 0.3333, 0.1637], ["N", 0.0, 0.5, 0.1772], ["N", 0.1667, 0.8333, 0.1772], ["N", 0.0, 0.0, 0.1772], ["N", 0.1667, 0.3333, 0.1772], ["N", 0.3333, 0.6667, 0.1772], ["N", 0.3333, 0.1667, 0.1772], ["N", 0.5, 0.5, 0.1772], ["N", 0.6667, 0.8333, 0.1772], ["N", 0.5, 0.0, 0.1772], ["N", 0.6667, 0.3333, 0.1772], ["N", 0.8333, 0.6667, 0.1772], ["N", 0.8333, 0.1667, 0.1772], ["Ga", 0.0, 0.5, 0.2183], ["Ga", 0.1667, 0.8333, 0.2183], ["Ga", 0.0, 0.0, 0.2183], ["Ga", 0.1667, 0.3333, 0.2183], ["Ga", 0.3333, 0.6667, 0.2183], ["Ga", 0.3333, 0.1667, 0.2183], ["Ga", 0.5, 0.5, 0.2183], ["Ga", 0.6667, 0.8333, 0.2183], ["Ga", 0.5, 0.0, 0.2183], ["Ga", 0.6667, 0.3333, 0.2183], ["Ga", 0.8333, 0.6667, 0.2183], ["Ga", 0.8333, 0.1667, 0.2183], ["N", 0.1667, 0.6667, 0.2318], ["N", 0.3333, 1.0, 0.2318], ["N", 0.1667, 0.1667, 0.2318], ["N", 0.3333, 0.5, 0.2318], ["N", 0.5, 0.8333, 0.2318], ["N", 0.5, 0.3333, 0.2318], ["N", 0.6667, 0.6667, 0.2318], ["N", 0.8333, 1.0, 0.2318], ["N", 0.6667, 0.1667, 0.2318], ["N", 0.8333, 0.5, 0.2318], ["N", 0.0, 0.8333, 0.2318], ["N", 1.0, 0.3333, 0.2318], ["H", 0.3333, 1.0, 0.2532], ["H", 0.1667, 0.1667, 0.2532], ["H", 0.3333, 0.5, 0.2532], ["H", 0.5, 0.8333, 0.2532], ["H", 0.6667, 0.6667, 0.2532], ["H", 0.6667, 0.1667, 0.2532], ["H", 0.8333, 0.5, 0.2532], ["H", 0.0, 0.8333, 0.2532], ["H", 1.0, 0.3333, 0.2532], ["O", 0.9749, 0.3629, 0.8588], ["Si", 0.995, 0.7221, 0.6478], ["Ge", 0.5187, 0.3936, 0.6456], ["O", 0.8671, 0.7176, 0.6301], ["Ge", 0.1051, 0.899, 0.708], ["Ge", 0.1649, 0.7014, 0.8465], ["O", 0.8706, 0.534, 0.7487], ["O", 0.879, 0.9681, 0.663], ["O", 0.3951, 0.0171, 0.7892], ["Ge", 0.2597, 0.2428, 0.9449], ["Si", 0.9846, 0.2776, 0.772], ["O", 0.7002, 0.2519, 0.6646], ["O", 0.7585, 0.5862, 0.8833], ["O", 0.1268, 0.7706, 0.6271], ["O", 0.127, 0.2776, 0.96], ["O", 0.039, 0.7259, 0.8637], ["O", 0.2784, 0.2786, 0.7213], ["O", 0.9325, 0.559, 0.6601], ["O", 0.1101, 0.7897, 0.9623], ["Si", 0.2859, 0.0876, 0.8967], ["Ge", 0.475, 0.5259, 0.918], ["O", 0.5562, 0.7937, 0.8746], ["Si", 0.4396, 0.9497, 0.8146], ["Ge", 0.3206, 0.5421, 0.6434], ["O", 0.9807, 0.9426, 0.962], ["O", 0.5212, 0.5444, 0.7256], ["O", 0.2786, 0.9891, 0.7186], ["O", 0.0806, 0.1829, 0.8574], ["O", 0.6796, 0.3474, 0.8614], ["O", 0.1814, 0.0057, 0.8707], ["Si", 0.6138, 0.8298, 0.7846], ["O", 0.046, 0.4303, 0.7577], ["O", 0.0799, 0.209, 0.7631], ["O", 0.5085, 0.8615, 0.8025], ["Ge", 0.9678, 0.221, 0.8756], ["O", 0.5451, 0.2995, 0.8045], ["Si", 0.8948, 0.2363, 0.6976], ["O", 0.405, 0.4133, 0.9475], ["O", 0.303, 0.1424, 0.9647], ["O", 0.2177, 0.1756, 0.9115], ["Ge", 0.8112, 0.4002, 0.6459], ["O", 0.3562, 0.694, 0.627], ["O", 0.5347, 0.6691, 0.7749], ["O", 0.4483, 0.1842, 0.8887], ["Ge", 0.125, 0.0665, 0.8422], ["O", 0.012, 0.9446, 0.8168], ["O", 0.8536, 0.1872, 0.9562], ["Ge", 0.377, 0.162, 0.7965], ["O", 0.3896, 0.912, 0.9652], ["O", 0.4601, 0.0672, 0.6777], ["O", 0.0423, 0.0137, 0.7136], ["O", 0.0378, 0.782, 0.7352], ["O", 0.8699, 0.3621, 0.7073], ["O", 0.6288, 0.7268, 0.6827], ["O", 0.9406, 0.7594, 0.9184], ["Si", 0.287, 0.6445, 0.7058], ["Si", 0.8778, 0.6833, 0.7443], ["O", 0.305, 0.554, 0.6799], ["Si", 0.4355, 0.5658, 0.7507], ["O", 0.1249, 0.605, 0.7099], ["O", 0.5563, 0.0804, 0.8334], ["O", 0.5785, 0.08, 0.9293], ["Ge", 0.6975, 0.8669, 0.6591], ["Ge", 0.7705, 0.607, 0.9216], ["O", 0.8843, 0.3633, 0.6169], ["O", 0.2921, 0.9812, 0.9193], ["O", 0.2814, 0.1699, 0.8249], ["Ge", 0.1306, 0.1847, 0.7013], ["O", 0.4064, 0.8319, 0.9128], ["O", 0.663, 0.9166, 0.7554], ["O", 0.3887, 0.2343, 0.6326], ["Ge", 0.733, 0.9081, 0.8829], ["O", 0.4862, 0.66, 0.9761], ["Si", 0.8638, 0.8137, 0.8046], ["O", 0.541, 0.0718, 0.6249], ["Ge", 0.5862, 0.3593, 0.8895], ["Ge", 0.4241, 0.9788, 0.7094], ["O", 0.8107, 0.3507, 0.8155], ["Ge", 0.6423, 0.2643, 0.8291], ["Si", 0.9675, 0.3971, 0.8258], ["O", 0.3825, 0.8096, 0.6999], ["O", 0.0311, 0.4534, 0.9582], ["Si", 0.4004, 0.723, 0.8902], ["O", 0.0106, 0.2826, 0.911], ["O", 0.3389, 0.4229, 0.7676], ["O", 0.8339, 0.6565, 0.9623], ["O", 0.0776, 0.5642, 0.8225], ["O", 0.1327, 0.1783, 0.6646], ["O", 0.1806, 0.3983, 0.6282], ["O", 0.9701, 0.1289, 0.6176], ["Si", 0.6319, 0.6029, 0.7002], ["O", 0.7534, 0.9416, 0.9196], ["O", 0.7806, 0.6676, 0.717], ["Si", 0.9816, 0.8037, 0.9513], ["O", 0.858, 0.7509, 0.7731], ["O", 0.5905, 0.4681, 0.6786], ["O", 0.3638, 0.5838, 0.908], ["O", 0.6422, 0.6564, 0.9268], ["O", 0.8567, 0.8659, 0.8702], ["O", 0.6313, 0.9775, 0.6662], ["Si", 0.9771, 0.1264, 0.6515], ["Si", 0.7038, 0.0651, 0.7417], ["O", 0.0505, 0.8231, 0.6751], ["O", 0.656, 0.9649, 0.9737], ["O", 0.293, 0.8539, 0.8307], ["O", 0.0463, 0.2772, 0.7102], ["O", 0.4712, 0.5141, 0.6306], ["O", 0.748, 0.8639, 0.804], ["O", 0.6738, 0.417, 0.6269], ["O", 0.6791, 0.4177, 0.9227], ["O", 0.6582, 0.8097, 0.6254], ["O", 0.4781, 0.4346, 0.8883], ["Ge", 0.9834, 0.491, 0.7311], ["O", 0.2695, 0.6681, 0.869], ["Si", 0.4101, 0.9519, 0.9325], ["Si", 0.2436, 0.2685, 0.7551], ["Si", 0.0084, 0.3117, 0.9442], ["O", 0.3379, 0.6159, 0.7355], ["O", 0.7823, 0.0894, 0.7117], ["O", 0.0081, 0.304, 0.8055], ["Si", 0.5835, 0.0873, 0.6569], ["Ge", 0.8761, 0.7173, 0.8616], ["O", 0.822, 0.6854, 0.8264], ["Ge", 0.702, 0.0354, 0.9404], ["O", 0.5573, 0.0627, 0.7347], ["O", 0.819, 0.1826, 0.7631], ["O", 0.7961, 0.0817, 0.8716], ["O", 0.2945, 0.1656, 0.7665], ["O", 0.9142, 0.2215, 0.6641]]}, "structure_after_r2scan": {"lattice_angstrom": [[9.567, 5.524, 0.0], [-9.567, 5.524, 0.0], [0.0, 0.0, 47.584]], "sites_fractional": [["Ga", 0.9971, 0.495, 0.5878], ["Ga", 0.1632, 0.832, 0.5914], ["Ga", 0.0, 0.0182, 0.5883], ["Ga", 0.1732, 0.3432, 0.591], ["Ga", 0.3365, 0.6766, 0.589], ["Ga", 0.3449, 0.1792, 0.5935], ["Ga", 0.5021, 0.5117, 0.5888], ["Ga", 0.6674, 0.8398, 0.5889], ["Ga", 0.5078, 0.0107, 0.5892], ["Ga", 0.6745, 0.3468, 0.588], ["Ga", 0.8393, 0.6815, 0.592], ["Ga", 0.8464, 0.1825, 0.589], ["N", 0.165, 0.6669, 0.5762], ["N", 0.3338, 0.0052, 0.579], ["N", 0.179, 0.178, 0.5777], ["N", 0.3381, 0.5093, 0.5756], ["N", 0.5023, 0.8426, 0.5757], ["N", 0.5046, 0.3432, 0.5766], ["N", 0.6712, 0.6725, 0.5764], ["N", 0.829, 0.0065, 0.5747], ["N", 0.6755, 0.1797, 0.5756], ["N", 0.8398, 0.5155, 0.576], ["N", 0.0041, 0.8488, 0.5774], ["N", 0.0115, 0.3383, 0.574], ["Ga", 0.1666, 0.6666, 0.5352], ["Ga", 0.3327, 0.0008, 0.5365], ["Ga", 0.1695, 0.1691, 0.536], ["Ga", 0.3334, 0.5008, 0.5351], ["Ga", 0.5004, 0.8346, 0.535], ["Ga", 0.4997, 0.3341, 0.5353], ["Ga", 0.6678, 0.667, 0.5354], ["Ga", 0.8322, 0.0005, 0.5344], ["Ga", 0.6683, 0.1681, 0.5349], ["Ga", 0.8344, 0.5028, 0.5351], ["Ga", 0.0004, 0.8352, 0.5359], ["Ga", 0.0016, 0.3334, 0.5341], ["N", 0.0, 0.5, 0.5216], ["N", 0.1667, 0.8333, 0.5216], ["N", 0.0, 0.0, 0.5216], ["N", 0.1667, 0.3333, 0.5216], ["N", 0.3333, 0.6667, 0.5216], ["N", 0.3333, 0.1667, 0.5216], ["N", 0.5, 0.5, 0.5216], ["N", 0.6667, 0.8333, 0.5216], ["N", 0.5, 0.0, 0.5216], ["N", 0.6667, 0.3333, 0.5216], ["N", 0.8333, 0.6667, 0.5216], ["N", 0.8333, 0.1667, 0.5216], ["Ga", 0.0, 0.5, 0.4805], ["Ga", 0.1667, 0.8333, 0.4805], ["Ga", 0.0, 0.0, 0.4805], ["Ga", 0.1667, 0.3333, 0.4805], ["Ga", 0.3333, 0.6667, 0.4805], ["Ga", 0.3333, 0.1667, 0.4805], ["Ga", 0.5, 0.5, 0.4805], ["Ga", 0.6667, 0.8333, 0.4805], ["Ga", 0.5, 0.0, 0.4805], ["Ga", 0.6667, 0.3333, 0.4805], ["Ga", 0.8333, 0.6667, 0.4805], ["Ga", 0.8333, 0.1667, 0.4805], ["N", 0.1667, 0.6667, 0.467], ["N", 0.3333, 1.0, 0.467], ["N", 0.1667, 0.1667, 0.467], ["N", 0.3333, 0.5, 0.467], ["N", 0.5, 0.8333, 0.467], ["N", 0.5, 0.3333, 0.467], ["N", 0.6667, 0.6667, 0.467], ["N", 0.8333, 1.0, 0.467], ["N", 0.6667, 0.1667, 0.467], ["N", 0.8333, 0.5, 0.467], ["N", 0.0, 0.8333, 0.467], ["N", 1.0, 0.3333, 0.467], ["Ga", 0.1667, 0.6667, 0.4259], ["Ga", 0.3333, 1.0, 0.4259], ["Ga", 0.1667, 0.1667, 0.4259], ["Ga", 0.3333, 0.5, 0.4259], ["Ga", 0.5, 0.8333, 0.4259], ["Ga", 0.5, 0.3333, 0.4259], ["Ga", 0.6667, 0.6667, 0.4259], ["Ga", 0.8333, 1.0, 0.4259], ["Ga", 0.6667, 0.1667, 0.4259], ["Ga", 0.8333, 0.5, 0.4259], ["Ga", 0.0, 0.8333, 0.4259], ["Ga", 1.0, 0.3333, 0.4259], ["N", 0.0, 0.5, 0.4124], ["N", 0.1667, 0.8333, 0.4124], ["N", 0.0, 0.0, 0.4124], ["N", 0.1667, 0.3333, 0.4124], ["N", 0.3333, 0.6667, 0.4124], ["N", 0.3333, 0.1667, 0.4124], ["N", 0.5, 0.5, 0.4124], ["N", 0.6667, 0.8333, 0.4124], ["N", 0.5, 0.0, 0.4124], ["N", 0.6667, 0.3333, 0.4124], ["N", 0.8333, 0.6667, 0.4124], ["N", 0.8333, 0.1667, 0.4124], ["Ga", 0.0, 0.5, 0.3713], ["Ga", 0.1667, 0.8333, 0.3713], ["Ga", 0.0, 0.0, 0.3713], ["Ga", 0.1667, 0.3333, 0.3713], ["Ga", 0.3333, 0.6667, 0.3713], ["Ga", 0.3333, 0.1667, 0.3713], ["Ga", 0.5, 0.5, 0.3713], ["Ga", 0.6667, 0.8333, 0.3713], ["Ga", 0.5, 0.0, 0.3713], ["Ga", 0.6667, 0.3333, 0.3713], ["Ga", 0.8333, 0.6667, 0.3713], ["Ga", 0.8333, 0.1667, 0.3713], ["N", 0.1667, 0.6667, 0.3579], ["N", 0.3333, 1.0, 0.3579], ["N", 0.1667, 0.1667, 0.3579], ["N", 0.3333, 0.5, 0.3579], ["N", 0.5, 0.8333, 0.3579], ["N", 0.5, 0.3333, 0.3579], ["N", 0.6667, 0.6667, 0.3579], ["N", 0.8333, 1.0, 0.3579], ["N", 0.6667, 0.1667, 0.3579], ["N", 0.8333, 0.5, 0.3579], ["N", 0.0, 0.8333, 0.3579], ["N", 1.0, 0.3333, 0.3579], ["H", 0.3333, 1.0, 0.3364], ["H", 0.1667, 0.1667, 0.3364], ["H", 0.3333, 0.5, 0.3364], ["H", 0.5, 0.8333, 0.3364], ["H", 0.6667, 0.6667, 0.3364], ["H", 0.6667, 0.1667, 0.3364], ["H", 0.8333, 0.5, 0.3364], ["H", 0.0, 0.8333, 0.3364], ["H", 1.0, 0.3333, 0.3364], ["Ga", 0.0051, 0.4894, 0.9963], ["Ga", 0.1704, 0.8284, 0.9989], ["Ga", 0.9936, 0.9834, 0.0003], ["Ga", 0.1543, 0.3171, 0.0026], ["Ga", 0.3449, 0.6612, 0.9997], ["Ga", 0.3283, 0.1581, 0.0024], ["Ga", 0.4905, 0.5113, 0.9963], ["Ga", 0.6433, 0.817, 0.9974], ["Ga", 0.491, 0.9845, 0.9986], ["Ga", 0.6627, 0.3295, 0.0056], ["Ga", 0.8312, 0.6586, 0.0017], ["Ga", 0.8189, 0.143, 0.9991], ["N", 0.1696, 0.6569, 0.0107], ["N", 0.3305, 0.9948, 0.0146], ["N", 0.1581, 0.1546, 0.0142], ["N", 0.3185, 0.4819, 0.0141], ["N", 0.4927, 0.8295, 0.0164], ["N", 0.4974, 0.337, 0.0114], ["N", 0.6663, 0.6601, 0.013], ["N", 0.8298, 0.9864, 0.0134], ["N", 0.659, 0.1595, 0.0119], ["N", 0.8374, 0.4915, 0.012], ["N", 0.9998, 0.8217, 0.0147], ["N", 0.9875, 0.318, 0.0126], ["Ga", 0.168, 0.6658, 0.053], ["Ga", 0.3328, 0.9981, 0.0547], ["Ga", 0.1646, 0.1646, 0.055], ["Ga", 0.3321, 0.4985, 0.0547], ["Ga", 0.4997, 0.8333, 0.0555], ["Ga", 0.4983, 0.3352, 0.0542], ["Ga", 0.6665, 0.6671, 0.0539], ["Ga", 0.8328, 0.9974, 0.0539], ["Ga", 0.6653, 0.1633, 0.0544], ["Ga", 0.8361, 0.5008, 0.0545], ["Ga", 0.0008, 0.8328, 0.0547], ["Ga", 0.998, 0.3316, 0.054], ["N", 0.0, 0.5, 0.068], ["N", 0.1667, 0.8333, 0.068], ["N", 0.0, 0.0, 0.068], ["N", 0.1667, 0.3333, 0.068], ["N", 0.3333, 0.6667, 0.068], ["N", 0.3333, 0.1667, 0.068], ["N", 0.5, 0.5, 0.068], ["N", 0.6667, 0.8333, 0.068], ["N", 0.5, 0.0, 0.068], ["N", 0.6667, 0.3333, 0.068], ["N", 0.8333, 0.6667, 0.068], ["N", 0.8333, 0.1667, 0.068], ["Ga", 0.0, 0.5, 0.1092], ["Ga", 0.1667, 0.8333, 0.1092], ["Ga", 0.0, 0.0, 0.1092], ["Ga", 0.1667, 0.3333, 0.1092], ["Ga", 0.3333, 0.6667, 0.1092], ["Ga", 0.3333, 0.1667, 0.1092], ["Ga", 0.5, 0.5, 0.1092], ["Ga", 0.6667, 0.8333, 0.1092], ["Ga", 0.5, 0.0, 0.1092], ["Ga", 0.6667, 0.3333, 0.1092], ["Ga", 0.8333, 0.6667, 0.1092], ["Ga", 0.8333, 0.1667, 0.1092], ["N", 0.1667, 0.6667, 0.1226], ["N", 0.3333, 1.0, 0.1226], ["N", 0.1667, 0.1667, 0.1226], ["N", 0.3333, 0.5, 0.1226], ["N", 0.5, 0.8333, 0.1226], ["N", 0.5, 0.3333, 0.1226], ["N", 0.6667, 0.6667, 0.1226], ["N", 0.8333, 1.0, 0.1226], ["N", 0.6667, 0.1667, 0.1226], ["N", 0.8333, 0.5, 0.1226], ["N", 0.0, 0.8333, 0.1226], ["N", 1.0, 0.3333, 0.1226], ["Ga", 0.1667, 0.6667, 0.1637], ["Ga", 0.3333, 1.0, 0.1637], ["Ga", 0.1667, 0.1667, 0.1637], ["Ga", 0.3333, 0.5, 0.1637], ["Ga", 0.5, 0.8333, 0.1637], ["Ga", 0.5, 0.3333, 0.1637], ["Ga", 0.6667, 0.6667, 0.1637], ["Ga", 0.8333, 1.0, 0.1637], ["Ga", 0.6667, 0.1667, 0.1637], ["Ga", 0.8333, 0.5, 0.1637], ["Ga", 0.0, 0.8333, 0.1637], ["Ga", 1.0, 0.3333, 0.1637], ["N", 0.0, 0.5, 0.1772], ["N", 0.1667, 0.8333, 0.1772], ["N", 0.0, 0.0, 0.1772], ["N", 0.1667, 0.3333, 0.1772], ["N", 0.3333, 0.6667, 0.1772], ["N", 0.3333, 0.1667, 0.1772], ["N", 0.5, 0.5, 0.1772], ["N", 0.6667, 0.8333, 0.1772], ["N", 0.5, 0.0, 0.1772], ["N", 0.6667, 0.3333, 0.1772], ["N", 0.8333, 0.6667, 0.1772], ["N", 0.8333, 0.1667, 0.1772], ["Ga", 0.0, 0.5, 0.2183], ["Ga", 0.1667, 0.8333, 0.2183], ["Ga", 0.0, 0.0, 0.2183], ["Ga", 0.1667, 0.3333, 0.2183], ["Ga", 0.3333, 0.6667, 0.2183], ["Ga", 0.3333, 0.1667, 0.2183], ["Ga", 0.5, 0.5, 0.2183], ["Ga", 0.6667, 0.8333, 0.2183], ["Ga", 0.5, 0.0, 0.2183], ["Ga", 0.6667, 0.3333, 0.2183], ["Ga", 0.8333, 0.6667, 0.2183], ["Ga", 0.8333, 0.1667, 0.2183], ["N", 0.1667, 0.6667, 0.2318], ["N", 0.3333, 1.0, 0.2318], ["N", 0.1667, 0.1667, 0.2318], ["N", 0.3333, 0.5, 0.2318], ["N", 0.5, 0.8333, 0.2318], ["N", 0.5, 0.3333, 0.2318], ["N", 0.6667, 0.6667, 0.2318], ["N", 0.8333, 1.0, 0.2318], ["N", 0.6667, 0.1667, 0.2318], ["N", 0.8333, 0.5, 0.2318], ["N", 0.0, 0.8333, 0.2318], ["N", 1.0, 0.3333, 0.2318], ["H", 0.3333, 1.0, 0.2532], ["H", 0.1667, 0.1667, 0.2532], ["H", 0.3333, 0.5, 0.2532], ["H", 0.5, 0.8333, 0.2532], ["H", 0.6667, 0.6667, 0.2532], ["H", 0.6667, 0.1667, 0.2532], ["H", 0.8333, 0.5, 0.2532], ["H", 0.0, 0.8333, 0.2532], ["H", 1.0, 0.3333, 0.2532], ["O", 0.9706, 0.3586, 0.8588], ["Si", 0.9933, 0.7142, 0.6482], ["Ge", 0.5166, 0.3855, 0.6459], ["O", 0.8651, 0.7086, 0.6303], ["Ge", 0.1052, 0.8902, 0.7084], ["Ge", 0.1708, 0.6973, 0.8487], ["O", 0.877, 0.5262, 0.7498], ["O", 0.8835, 0.9597, 0.6635], ["O", 0.3894, 0.0105, 0.7932], ["Ge", 0.2638, 0.2449, 0.9452], ["Si", 0.9915, 0.2743, 0.7723], ["O", 0.7055, 0.2428, 0.6651], ["O", 0.7595, 0.5911, 0.8847], ["O", 0.1248, 0.7646, 0.6273], ["O", 0.1317, 0.2829, 0.9595], ["O", 0.044, 0.7261, 0.8645], ["O", 0.2818, 0.2714, 0.722], ["O", 0.9306, 0.5511, 0.6604], ["O", 0.1228, 0.8033, 0.962], ["Si", 0.2958, 0.0987, 0.8956], ["Ge", 0.4835, 0.5326, 0.9216], ["O", 0.5559, 0.7846, 0.8768], ["Si", 0.4481, 0.9502, 0.8174], ["Ge", 0.3209, 0.5366, 0.6437], ["O", 0.9807, 0.9441, 0.9622], ["O", 0.5226, 0.5401, 0.7262], ["O", 0.2797, 0.981, 0.7185], ["O", 0.0752, 0.1772, 0.8583], ["O", 0.6918, 0.3589, 0.8617], ["O", 0.1874, 0.0106, 0.8706], ["Si", 0.6167, 0.827, 0.7854], ["O", 0.0546, 0.4259, 0.7576], ["O", 0.0863, 0.2036, 0.7643], ["O", 0.5167, 0.865, 0.8036], ["Ge", 0.9621, 0.2166, 0.8757], ["O", 0.5438, 0.2972, 0.807], ["Si", 0.8992, 0.2297, 0.698], ["O", 0.4132, 0.4133, 0.9506], ["O", 0.2988, 0.1386, 0.9649], ["O", 0.2279, 0.186, 0.9111], ["Ge", 0.8106, 0.3921, 0.6462], ["O", 0.3558, 0.6883, 0.6273], ["O", 0.5328, 0.6669, 0.7755], ["O", 0.455, 0.1971, 0.8857], ["Ge", 0.1214, 0.0639, 0.8424], ["O", 0.0126, 0.9355, 0.8175], ["O", 0.8577, 0.1865, 0.9566], ["Ge", 0.3769, 0.1599, 0.7985], ["O", 0.4004, 0.9258, 0.9646], ["O", 0.4639, 0.0601, 0.6779], ["O", 0.0432, 0.0054, 0.7144], ["O", 0.0383, 0.7752, 0.736], ["O", 0.8744, 0.3555, 0.7077], ["O", 0.6358, 0.7183, 0.6828], ["O", 0.947, 0.7649, 0.9185], ["Si", 0.289, 0.639, 0.7061], ["Si", 0.8792, 0.6728, 0.7451], ["O", 0.3083, 0.5494, 0.6802], ["Si", 0.4368, 0.5613, 0.7512], ["O", 0.1271, 0.6005, 0.7099], ["O", 0.5685, 0.0843, 0.8348], ["O", 0.5895, 0.0835, 0.9278], ["Ge", 0.7023, 0.8598, 0.6596], ["Ge", 0.779, 0.6097, 0.9232], ["O", 0.8852, 0.3585, 0.617], ["O", 0.3073, 0.9967, 0.9184], ["O", 0.2718, 0.1747, 0.8239], ["Ge", 0.1331, 0.1765, 0.7024], ["O", 0.407, 0.8347, 0.913], ["O", 0.6687, 0.9145, 0.7565], ["O", 0.3879, 0.2271, 0.6323], ["Ge", 0.7341, 0.9038, 0.8835], ["O", 0.4848, 0.6608, 0.9755], ["Si", 0.8642, 0.8042, 0.8052], ["O", 0.5512, 0.0631, 0.6252], ["Ge", 0.5961, 0.3714, 0.8896], ["Ge", 0.4274, 0.9733, 0.7098], ["O", 0.8149, 0.3532, 0.8151], ["Ge", 0.6494, 0.2676, 0.8303], ["Si", 0.9708, 0.3974, 0.8258], ["O", 0.386, 0.8041, 0.7006], ["O", 0.0295, 0.453, 0.9583], ["Si", 0.4006, 0.7184, 0.8924], ["O", 0.0075, 0.2822, 0.9109], ["O", 0.3438, 0.4181, 0.7682], ["O", 0.8475, 0.6574, 0.9625], ["O", 0.0837, 0.5649, 0.8237], ["O", 0.1377, 0.1705, 0.6656], ["O", 0.1813, 0.3917, 0.6286], ["O", 0.9767, 0.121, 0.6184], ["Si", 0.633, 0.5926, 0.7008], ["O", 0.7616, 0.9418, 0.9199], ["O", 0.7804, 0.6511, 0.7177], ["Si", 0.9904, 0.8103, 0.9512], ["O", 0.8573, 0.7394, 0.7739], ["O", 0.5859, 0.4559, 0.6792], ["O", 0.3683, 0.5876, 0.9128], ["O", 0.6519, 0.6593, 0.9303], ["O", 0.8595, 0.8655, 0.8701], ["O", 0.6339, 0.9677, 0.6677], ["Si", 0.9827, 0.1183, 0.6522], ["Si", 0.7087, 0.0617, 0.7422], ["O", 0.0483, 0.8135, 0.6757], ["O", 0.6589, 0.9639, 0.9734], ["O", 0.3108, 0.8514, 0.8359], ["O", 0.0501, 0.2704, 0.7109], ["O", 0.4713, 0.5078, 0.6308], ["O", 0.7494, 0.8553, 0.8047], ["O", 0.6716, 0.4069, 0.6275], ["O", 0.6881, 0.4204, 0.9233], ["O", 0.6606, 0.806, 0.6258], ["O", 0.4842, 0.4431, 0.8914], ["Ge", 0.988, 0.4845, 0.7314], ["O", 0.2652, 0.653, 0.872], ["Si", 0.4198, 0.9608, 0.9319], ["Si", 0.2499, 0.2631, 0.7559], ["Si", 0.0094, 0.3129, 0.944], ["O", 0.3372, 0.6081, 0.7359], ["O", 0.7862, 0.0835, 0.7123], ["O", 0.0128, 0.3046, 0.8059], ["Si", 0.5883, 0.0782, 0.6575], ["Ge", 0.8805, 0.7167, 0.8624], ["O", 0.8234, 0.6779, 0.8275], ["Ge", 0.708, 0.0352, 0.9402], ["O", 0.5608, 0.057, 0.7352], ["O", 0.8257, 0.1802, 0.7633], ["O", 0.7909, 0.0761, 0.8719], ["O", 0.3063, 0.1638, 0.7668], ["O", 0.919, 0.2127, 0.6646]]}, "definitions": "The barrier for holes is the channel's valence edge less the insulator's, and that for electrons is the insulator's conduction edge less the channel's. By our own rule, the glass's valence edge passes over one filled level for every 20 anions, which in oxides usually puts it 0.2 to 0.7 eV under the highest, and with nitrogen can put it further. Its conduction edge passes over up to as many empty levels that are spread over fewer than ten atoms.", "run_times": ["r²SCAN and HSE06 on the channel's crystal (4 atoms): 11 s on 16 vCPUs (Intel Xeon).", "melt, quench and vibrations of the glass with PET-MAD, 6 runs (114 atoms): 1,034 to 2,218 s each on 4 vCPUs (AMD EPYC, Intel Xeon).", "r²SCAN relaxation of the glass in the DFT code, 6 runs (114 atoms): 96 to 491 s each on 16 vCPUs (AMD EPYC).", "levels of the glass in the DFT code, once with HSE06 and twice with dielectric-dependent PBE0, 6 runs (114 atoms): 272 to 315 s each on 16 vCPUs (AMD EPYC).", "melt and quench of the insulator on the channel with PET-MAD, 10 runs (297 atoms): 631 to 1,706 s each on 16 vCPUs (AMD EPYC, Intel Xeon).", "r²SCAN relaxation of the stack in the DFT code, 10 runs (387 atoms): 325 to 728 s each on 16 vCPUs (AMD EPYC, Intel Xeon)."]}